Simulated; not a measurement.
{"formula": "BaCa2MgAg4", "space_group": "R-3m", "property": "orbital make-up of the electronic states", "method": {"name": "r²SCAN, with Löwdin's projections of the states", "program": "our DFT code", "known_error": "In our tests on 61 crystals, our DFT code and VASP agreed within 0.05 eV on a centre and 1 point on a share nine times in ten, but another choice of orbitals often changes a share by 10 to 60% of itself, and typically moves a centre by 0.1 eV, or by 0.3 for an early metal's d and 0.7 for a metal's p."}, "notes": ["Our DFT code projects the states on free atoms' orbitals, made orthogonal by Löwdin's method, and our own script averages over energy, so counts and shares are approximate.", "A shell's centre is the mean energy of the middle 80% of its filled states, over all its element's atoms, and its marks are the means around their 10% and 90% points. Its count includes its share of the bonds, so a formally empty shell has one too.", "Energies are from the Fermi level, and states are counted down to −12 eV, or −17 for Ba 5p. A shell may have gaps between its marks, so its centre is a mean and needn't be a level. Weight in a distant band can pull a mark far out, and the centre too.", "Densities of states are of both spins, and are converged to about 5%, except beside narrow peaks and in dips. Those at the Fermi level are averaged over about 0.1 eV, so beside a steep edge they take in its tail.", "The empty d shells of Ba and Ca are projected on for the shares, and not for the counts.", "The d shells of Ba and Ca are wide enough to take in part of the neighbours' states, so their weight at the Fermi level can be too high.", "These states are calculated without spin–orbit coupling, which would split Ba 5p."], "caution": "Some of these results are doubtful; see the notes after them.", "structure": {"cell": {"a": 5.115, "c": 28.934}, "sites": [["Ba", "3a", 0, 0, 0], ["Ca", "6c", 0, 0, 0.2315], ["Mg", "3b", 0, 0, 0.5], ["Ag", "6c", 0, 0, 0.1257], ["Ag", "6c", 0, 0, 0.4052]], "relaxed_in": "r²SCAN", "starting_structure": "a calculated one from the Alexandria database"}, "values": {"filled_shells": {"Ba 5p": {"electrons_per_atom": 6.0, "centre_eV": -14.29, "lower_mark_eV": -14.3, "upper_mark_eV": -14.2}, "Ag 4d": {"electrons_per_atom": 9.9, "centre_eV": -5.05, "lower_mark_eV": -5.4, "upper_mark_eV": -4.6}}, "states_at_the_fermi_level_per_eV_per_atom": 0.57, "mean_states_per_eV_per_atom_in_ranges_from_the_fermi_level": {"−1.5 to 0 eV": 0.39, "−0.3 to 0 eV": 0.48, "0 to 0.3 eV": 0.6, "0 to 1.5 eV": 0.65}, "shares_at_the_fermi_level_percent": {"Ca 3d": 25, "Ba 5d": 22, "Ag 4d": 2, "the rest": 51}, "states_at_the_fermi_level_per_eV_per_atom_of_its_element": {"Ba 5d": 0.98, "Ca 3d": 0.56, "Ag 4d": 0.024}}, "ground_state": {"method": "r²SCAN", "program": "our DFT code", "energy_above_hull_meV_per_atom": 79, "magnetic_order": "none"}, "notes_on_the_results": {"notes": ["Within 1.5 eV of the Fermi level the density of states, per eV and atom and averaged over about 0.1 eV, is highest (0.81) at +0.80 eV. Within 1.5 eV of the Fermi level it is lowest (0.30) at the lower end of that range.", "The rest of the states lies in shells that aren't named, such as most elements' outer s, or in no orbital, as between the atoms. At the Fermi level it is so large that the named shells are a poor description. Most metals' empty p shells aren't projected on, so their neighbours' counts and shares take in part of that weight."]}, "run_times": {"this_property": ["Our DFT code, r²SCAN single point with density of states, 2 runs (8 atoms, 8×8×8 k-mesh, 15×15×15 k-mesh for the density of states): 28 to 30 s each on 16 vCPUs (AMD EPYC).", "Of these, the runs added for the analysis of the shells (methods run: r²SCAN) used 7.5 vCPU-minutes.", "Of these, the runs added for the analysis of the Fermi level (methods run: r²SCAN) used 8.0 vCPU-minutes.", "A calculation may also rest on runs that weren't added for it."]}}